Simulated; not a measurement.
{"formula": "Na2PbI4", "space_group": "Cmmm", "property": "point defect", "of": {"defect": "O on I's site", "site": ["I", "4g", 0.2434, 0, 0]}, "method": {"name": "r²SCAN+rVV10 supercell at one k-point, searched from several starting structures in PBEsol, corrected for its size, and set against HSE06's band edges", "program": "VASP 6.6.1, with our DFT code for the band edges and the permittivity, and pydefect 0.10.1 for the correction", "known_error": "Twenty-four acceptors' levels were 0.26 eV from measured ones on average, and mostly too deep, and localised holes were up to 0.8 eV too deep; formation energies were 0.5 eV off for Schottky and Frenkel pairs, nearly all in halides, and a like calculation of neutral oxygen vacancies was 0.8 eV off."}, "notes": ["Only the nearest neighbours are listed, so longer bonds may be left out. In such a compound of Pb, HSE06's gap may be too wide as well as too narrow, and the levels' depths err with it. The edges' error also passes into the formation energies of charged states, and of those with a shallow or localised carrier.", "The remaining notes are on the crystal's structure and ground state.", "Without spin–orbit coupling, the gap in r²SCAN+rVV10 of a halide of Tl or Pb is typically about 10% too narrow.", "With spin–orbit coupling a gap in r²SCAN+rVV10 is usually too narrow, so it needn't be nearer the real one than the gap without."], "caution": "Some of these results are doubtful; see the notes after them.", "structure": {"cell": {"a": 8.981, "b": 12.824, "c": 4.543}, "sites": [["Na", "4e", 0.25, 0.25, 0], ["Pb", "2c", 0.5, 0, 0.5], ["I", "4g", 0.2434, 0, 0], ["I", "4j", 0, 0.2481, 0.5]], "relaxed_in": "r²SCAN+rVV10", "starting_structure": "a calculated one from the Alexandria database"}, "values": {"host_band_gap_eV": 3.57, "stable_charges": [0, -1], "further_charges_may_be_stable": true, "transition_levels": [{"charges": "0/-1", "above_valence_band_eV": 0.81, "below_conduction_band_eV": 2.75, "kind": "hole localised at the defect"}], "formation_energy_with_fermi_level_at_valence_band_top_eV": {"0": 2.19, "-1": 3.0}, "formation_energy_with_fermi_level_in_mid_gap_eV": 1.22, "growth_for_these_energies": {"favours_the_defect": "most", "chemical_potentials_from_elements_at_0_K_eV": {"O": -2.69, "I": -1.06}, "in_equilibrium_with": ["I₂ gas at 1000 K and 1 bar", "solid PbI₂ from the Materials Project", "solid Pb₃O₂I₂ from the Materials Project"]}, "unpaired_electrons": {"0": 1, "-1": 0}}, "ground_state": {"method": "r²SCAN+rVV10", "program": "our DFT code", "energy_above_hull_meV_per_atom": 2, "magnetic_order": "none"}, "notes_on_the_results": {"notes": ["Charges from +1 to −1 were calculated, in a supercell of 56 atoms whose images lie 12.8 Å apart. There, at one mean-value k-point, away from Γ, VASP relaxed nine defect structures with PBEsol, and then, with r²SCAN+rVV10, the best at each charge that the defect held. A relaxation stops, often at its first step in the second functional, once it is predicted to gain under 4 meV more in the first or 8 meV in the second, and that gain is counted. One that runs out of steps may have up to 50 meV left. The size correction (after Kumagai and Oba) uses a static permittivity of 6.7 to 13.7 by axis. Of two sites it is on the one that is lowest at a charge of −1, by 0.50 eV in PBEsol. Its other charges were started only there, and on another site its levels may differ.", "Aligned by the mean electrostatic potential, HSE06's valence-band top lies 0.26 eV below r²SCAN+rVV10's, and its conduction-band bottom 0.12 eV above r²SCAN+rVV10's, whose gap is 3.18 eV with the supercell's settings. These values leave out spin–orbit coupling, which narrows the ground state's gap by 0.64 eV. Unless it is said below, a deep level stays put while those edges move, so its depth changes by that edge's shift.", "At the level (0/−1) the hole is localised on and around one Pb (one with 4 I and 1 O neighbours). Its energy is taken from the orbital that it empties, in the distorted cell with that orbital filled, since r²SCAN would spread it out, and moves with the valence-band top from r²SCAN to HSE06. In our tests holes that spread this far over their neighbours came out 0.2 to 0.3 eV too deep in a cell of the usual size. It isn't known whether the defect can turn positive, since no starting structure put a second hole into the first one's distortion.", "At a charge of −1, it has 2 Pb at 2.26 Å and 2 Na at 2.31 Å, where I had 2 Na at 3.21 Å and 2 Pb at 3.24 Å, and lies 1.0 Å off the site, and 2 Na atoms have moved 1.1 to 1.2 Å towards the defect's site. At a charge of 0 the defect has the localised hole. 26% of its orbital is on one Pb, with 21% on one O and 45% in all on five I nearby. The Pb's bond to O, of 2.26 Å, shortens by 0.08 Å, and its 4 bonds to I, of 3.22 to 3.37 Å, shorten by between 0.07 and 0.16 Å.", "These energies put the crystal 2 meV per atom above its competing phases of other formulas, which is within the functional's error, so it is taken as level with them, which narrows the chemical potentials' range or fixes them.", "The following capture's numbers are only for information, and aren't settled, since the carrier is loosely trapped, and in GaN such a one's emission came out 0.8 eV too low. At a charge of 0 the defect can capture an electron from the conduction-band bottom, which frees 2.75 eV. The atoms then move, by 4.4 amu^½ Å in mass-weighted distance, and give 0.54 eV to phonons, so the emission peaks at 2.21 eV. Of that relaxation, 0.19 eV is the correction for the cell's size, mostly for the ions' polarisation beyond it. The motion and its forces are only those within the cell. By the forces that set off that motion, the phonons' mean energy is 27 meV, and so the Huang–Rhys factor is 20. That makes the band 0.29 eV wide at half its height in the cold, and 0.41 eV at 300 K. The two states' parabolas cross 2.2 eV up, which is the classical barrier to capture without light. Any error in HSE06's gap passes into these energies.", "These further numbers aren't settled. A state at a charge of +1 isn't counted, since this method can't put a further, loosely held hole on the same footing as the trapped first one. If it is counted, then by r²SCAN+rVV10's own states, at +1, 0 and −1, without the trapped one, (+1/0) lies 0.10 eV above the valence-band top.", "Whether the perfect crystal traps a hole as deeply isn't known.", "I₂ and O₂ are taken as no richer than at 1000 K and 1 bar, and all else is at 0 K. With the Fermi level less than 0.56 eV below the conduction-band bottom its energy is below zero, so it would form until it had pushed the Fermi level back."]}, "run_times": {"this_property": ["Our DFT code, r²SCAN single point, 2 runs (7 atoms): 7 s (32 k-points) and 9 s (144 k-points) on 4 vCPUs (Intel Xeon).", "Our DFT code, r²SCAN single point with band energies, 3 runs (7 atoms): from 6 s (105 k-points, bands at 4 k-points) to 9 s (32 k-points, bands at 64 k-points) on 4 vCPUs, summing to 22 s.", "Our DFT code, HSE06 single point with band energies (7 atoms, 36 k-points, bands at 5 k-points): 66 s on 16 vCPUs (Intel Xeon).", "Our DFT code, r²SCAN DFPT Γ-point phonons, permittivity and Born charges with their ground state (7 atoms, 32 k-points, 150-point k-mesh for the density and further k-points of its own for the field's response): 26 s on 16 vCPUs (Intel Xeon).", "pydefect, finite-size charge corrections, 13 runs: 2 to 4 s each on 4 vCPUs (AMD EPYC), summing to 32 s.", "Its runs, timed or not, include those on the perfect crystal, and any on an element, but not those behind its hull of competing phases."]}}